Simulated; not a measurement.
{"formula": "K2UNp2Se6", "space_group": "C2/m", "property": "effective masses", "method": {"name": "r²SCAN+rVV10 without spin–orbit coupling or phonons, as the bare bands' conductivity masses, averaged over each edge's carriers at 300 K", "program": "The DFT code and BoltzTraP2 26.3.1"}, "notes": ["A carrier's mass is the harmonic mean over directions.", "The distance to the next band is the least at one k-point, among the states within 0.1 eV of the edge.", "The masses are averaged over magnetic domains.", "The moments are held in their order, which a real crystal may have lost at 300 K. Another order, even of nearly the same energy, can halve or double a heavy mass.", "Values are capped at 50 mₑ. A heavier mass is only rough, and the interpolation's noise can make it far too light.", "In reality an actinide's 5f bands are much changed by spin–orbit coupling and by correlation, which are left out, so the figures for any edge that is made of them are only a rough guide.", "The remaining notes are on the crystal's structure and ground state.", "A partly filled 5f shell has several states in r²SCAN, and a calculation can end in one that is up to 0.1 eV per atom above the lowest, with another gap and another ranking of the magnetic orders.", "The ground state's moments on uranium and neptunium are the spins alone, without the orbital moments that spin–orbit coupling brings. The real moments on uranium and neptunium, and their order, may be quite different, or they may vanish.", "r²SCAN puts the filled 5f levels of uranium and neptunium too high and the empty ones too low, so the real gap may be much wider than r²SCAN's.", "r²SCAN+rVV10 can choose the wrong magnetic order, or give one to a crystal that really has none."], "caution": "Some of these results are doubtful; see the notes after them.", "structure": {"cell": {"a": 7.375, "b": 12.7, "c": 7.994, "beta": 107.93}, "sites": [["K", "4g", 0, 0.1688, 0], ["U", "2c", 0, 0, 0.5], ["Np", "4h", 0, 0.3337, 0.5], ["Se", "4i", 0.2547, 0, 0.2943], ["Se", "8j", 0.2328, 0.163, 0.7064]], "relaxed_in": "r²SCAN+rVV10", "starting_structure": "a calculated one from the Alexandria database"}, "values": {"electron_mass_mₑ": 1.5, "electron_masses_by_direction_mₑ": {"along a": 0.69, "along b": 1.8, "normal to the ab plane": "over 50"}, "electron_density_of_states_mass_mₑ": 3.6, "effective_density_of_conduction_states_at_300_K_per_cm3": 1.7e+20, "distance_to_the_next_conduction_band_of_its_spin_eV": 0.42, "hole_mass_mₑ": 6.1, "hole_masses_by_direction_mₑ": {"along a": 3.0, "along b": 6.3, "normal to the ab plane": "over 50"}, "hole_density_of_states_mass_mₑ": 11, "effective_density_of_valence_states_at_300_K_per_cm3": 9e+20, "distance_to_the_next_valence_band_of_its_spin_eV": 0.01}, "ground_state": {"method": "r²SCAN+rVV10", "program": "dft", "energy_above_hull_meV_per_atom": 11, "magnetic_order": "antiferromagnetic"}, "notes_on_the_results": {"notes": ["Electrons: 0.69 mₑ along a, 1.75 along b and 69 normal to the ab plane, with a harmonic mean of 1.47. Their density-of-states mass, with all bands and valleys, is 3.58 mₑ. At the edge's own wavevector, the next band of its spin lies 0.54 eV higher. Among the states within 0.1 eV of the edge, that vertical distance falls to about 0.42 eV.", "Holes: 3.00 mₑ along a, 6.35 along b and 420 normal to the ab plane, with a harmonic mean of 6.08. Their density-of-states mass, with all bands and valleys, is 10.9 mₑ. At the edge's own wavevector, the next band of its spin lies 0.16 eV lower. Among the states within 0.1 eV of the edge, that vertical distance falls to about 0.01 eV.", "The gap of these bands, 0.57 eV, is well under HSE06's, 1.75, so their edges may be other states than the real ones, or have other shapes.", "The magnetic cell is twice as large as the crystal's primitive cell. That folds the bands, so the next band can be the same one, brought from another wavevector.", "The remaining notes are on the crystal's structure and ground state.", "In its magnetic order, a distortion strains the crystal by up to 0.4%, which is averaged out in the structure that is given.", "The ground state's band edges weren't searched for again with spin–orbit coupling, so its gap with that may be too wide."], "on_the_method": {"known_error": "We have no test on magnets or on bands as narrow as its holes', whose masses depend strongly on the functional, and whose real carriers often hop as small polarons."}}, "run_times": {"this_property": ["r²SCAN+rVV10 single point with band energies, 6 runs (22 atoms, 75 k-points, spin-polarised): from 35 min (bands at 304 k-points) to 83 min (bands at 320 k-points) on 16 vCPUs, summing to 5.3 h.", "BoltzTraP2, band interpolation and Boltzmann transport (22 atoms, 22 bands, 574 irreducible k-points): 10 s on 4 vCPUs (AMD EPYC).", "Together these used 85 vCPU-hours."]}}